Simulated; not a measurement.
{"formula": "Sr2Eu2SbAsO", "space_group": "I4mm", "property": "plasma frequency and Fermi velocity", "method": {"name": "r²SCAN+rVV10", "program": "The DFT code and BoltzTraP2 26.3.1", "known_error": "In our tests on 28 metals, its plasma frequencies missed the measured ones by 13% in the median and were mostly too high, most of all in the magnets Fe and FeSn, at 1.7 and 2.6 times the measured."}, "notes": ["BoltzTraP2 interpolated the bands from 712 irreducible k-points. The sums over the Fermi surface are at 300 K, without spin–orbit coupling. The plasma frequency is Drude's, unscreened. All electrons are taken to have one mean free path λ, which isn't calculated. Correlations that make electrons heavier are left out.", "These are the figures of the magnetic order that is given, and can change much with that order.", "The remaining notes are on the crystal's structure and ground state.", "r²SCAN can make the volume of a compound of divalent Eu 5% too small."], "caution": "Some of these results are doubtful; see the notes after them.", "values": {"plasma_frequency_eV": 0.36, "rms_fermi_velocity_1e5_m_per_s": 1.57, "resistivity_times_mean_free_path_1e-16_ohm_m2": 632, "lowest_plasma_frequency_eV": 0.27, "highest_plasma_frequency_eV": 0.4, "resistivity_times_mean_free_path_along_best_axis_1e-16_ohm_m2": 528, "resistivity_times_mean_free_path_along_worst_axis_1e-16_ohm_m2": null, "spin_polarisation_of_current_percent": 78}, "structure": {"cell": {"a": 4.802, "c": 16.86}, "sites": [["Sr", "2a", 0, 0, 0], ["Sr", "2a", 0, 0, 0.3472], ["Eu", "4b", 0, 0.5, 0.1618], ["Sb", "2a", 0, 0, 0.8022], ["As", "2a", 0, 0, 0.535], ["O", "2a", 0, 0, 0.1507]], "relaxed_in": "r²SCAN+rVV10", "starting_structure": "a calculated one from the Open Quantum Materials Database"}, "ground_state": {"method": "r²SCAN+rVV10", "program": "dft", "energy_above_hull_meV_per_atom": 3, "magnetic_order": "ferromagnetic", "kind_of_order_is_decided_in_this_method": false}, "notes_on_the_results": {"notes": ["The plasma frequency is 0.40 eV in the ab plane and 0.27 along c, with a root mean square of 0.36.", "The resistivity times λ is 528 × 10⁻¹⁶ Ω m² in the ab plane and 1000 along c, with a harmonic mean of 632. A product of over 999 isn't given as a value, since it is only rough, and the k-mesh's noise can make it far too low.", "The mean plasma frequency is 0.34 eV for the majority spin and 0.12 eV for the minority spin, which add in squares. In these sums the two spins have 0.06 and 0.00 states per eV and atom. With one relaxation time, the current's spin polarisation is 78%, in favour of the majority spin.", "r²SCAN+rVV10 puts europium's filled 4f states too high, so the real crystal may be a semiconductor, with no Fermi surface.", "In this method it has few carriers, whose number rests on a slight overlap of the bands, so these figures are only rough.", "The remaining notes are on the crystal's structure and ground state.", "The magnetic order is undecided, since the lowest states are too close to rank with confidence.", "r²SCAN puts europium's filled 4f states too high, which often closes a gap, and then makes its magnetic order unreliable. In that functional the crystal's electrons nearly fill whole bands, so the real one may well be a semiconductor.", "Spin–orbit coupling takes the ground state's density of states at the Fermi level from 0.07 to 0.47 per eV per atom.", "r²SCAN+rVV10 can choose the wrong magnetic order in a metal."]}, "run_times": {"this_property": ["r²SCAN+rVV10 single point with band energies, 7 runs (7 atoms, 512 k-points, spin-polarised): from 22 s (bands at 46 k-points) to 2.5 min (bands at 320 k-points) on 16 vCPUs, summing to 5.7 min.", "BoltzTraP2, band interpolation and Boltzmann transport, 4 runs (7 atoms, 17 bands): from 4 s (46 irreducible k-points) to 7 s (712 irreducible k-points) on 4 vCPUs (AMD EPYC), summing to 20 s.", "Together these used 93 vCPU-minutes."]}}